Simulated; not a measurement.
{"formula": "CuTeF6", "space_group": "P-1", "property": "effective masses", "method": {"name": "r²SCAN without spin–orbit coupling or phonons, as the bare bands' conductivity masses, averaged over each edge's carriers at 300 K", "program": "The DFT code and BoltzTraP2 26.3.1", "known_error": "We have no test on magnets, whose masses depend strongly on the functional."}, "notes": ["A carrier's mass is the harmonic mean over directions.", "The distance to the next band is the least at one k-point, among the states within 0.1 eV of the edge.", "Spin–orbit coupling on its heavy atoms can change the masses markedly.", "The moments are held in their order, which a real crystal may have lost at 300 K. Another order, even of nearly the same energy, can halve or double a heavy mass.", "Values are capped at 50 mₑ. A heavier mass is only rough, and the interpolation's noise can make it far too light.", "The remaining notes are on the crystal's structure and ground state.", "r²SCAN can choose the wrong magnetic order, or give one to a crystal that really has none."], "caution": "Some of these results are doubtful; see the notes after them.", "structure": {"cell": {"a": 5.202, "b": 5.234, "c": 5.588, "alpha": 62.85, "beta": 89.7, "gamma": 62.15}, "sites": [["Cu", "1a", 0, 0, 0], ["Te", "1f", 0.5, 0, 0.5], ["F", "2i", 0.1235, 0.1198, 0.2403], ["F", "2i", 0.2348, 0.1316, 0.7548], ["F", "2i", 0.3947, 0.4843, 0.2587]], "relaxed_in": "r²SCAN", "starting_structure": "a calculated one from the Alexandria database"}, "values": {"electron_mass_mₑ": 1.3, "electron_masses_by_direction_mₑ": {"at 16° from c": 0.83, "at 16° from a": 0.96, "normal to the ac plane": "over 50"}, "electron_density_of_states_mass_mₑ": 3.5, "effective_density_of_conduction_states_at_300_K_per_cm3": 1.6e+20, "distance_to_the_next_conduction_band_of_its_spin_eV": 3.05, "hole_mass_mₑ": 1.3, "hole_masses_by_direction_mₑ": {"at 8° from the normal to the ac plane": 0.62, "at 6° from [10−1]": 2.1, "at 8° from [101]": 3.4}, "hole_density_of_states_mass_mₑ": 1.7, "effective_density_of_valence_states_at_300_K_per_cm3": 5.5e+19, "distance_to_the_next_valence_band_of_its_spin_eV": 0.42}, "ground_state": {"method": "r²SCAN", "program": "dft", "energy_above_hull_meV_per_atom": 119, "magnetic_order": "antiferromagnetic"}, "notes_on_the_results": {"notes": ["Electrons: 0.83 mₑ at 16° from c, 0.96 at 16° from a and 170 normal to the ac plane, with a harmonic mean of 1.33. Their density-of-states mass, with all bands and valleys, is 3.46 mₑ. At the edge's own wavevector, the next band of its spin lies 3.06 eV higher. Among the states within 0.1 eV of the edge, that vertical distance falls to about 3.05 eV.", "The gap of these bands, 0.26 eV, is well under HSE06's, 2.66, but HSE06 can overstate the gaps of such compounds, so either may be the nearer.", "The magnetic cell is twice as large as the crystal's primitive cell. That folds the bands, so the next band can be the same one, brought from another wavevector.", "The remaining notes are on the crystal's structure and ground state.", "The crystal's relaxation began in space group R-3 with 8 atoms in the primitive cell, and didn't keep that symmetry.", "Without a U, the gap in r²SCAN of a compound with moments on an open d shell can be several times too narrow."]}, "run_times": {"this_property": ["r²SCAN single point with band energies, 5 runs (16 atoms, 168 k-points, spin-polarised): from 26 s (bands at 267 k-points) to 67 s (bands at 320 k-points) on 16 vCPUs, summing to 3.3 min.", "BoltzTraP2, band interpolation and Boltzmann transport (16 atoms, 6 bands, 636 irreducible k-points): 7 s on 4 vCPUs (Intel Xeon).", "Together these used 53 vCPU-minutes."]}}